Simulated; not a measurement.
{"formula": "Mg3SbN", "space_group": "Pm-3m", "property": "relaxed structure and formation energy", "method": {"name": "r²SCAN", "program": "dft", "known_error": "On compounds other than oxides and halides in our tests, it missed measured formation enthalpies by 0.06 eV per atom and volumes by 1.6% on average. Its competing phases and elements may have used one too. Put on one zero, their energies agreed within 0.13 meV per atom in nine of ten, but about one magnetic run in fifty ended in another state."}, "notes": ["A learned potential took the relaxation's first steps, and DFT finished it. No distortion of lower symmetry was looked for, except any that an order of spins or orbitals brings, so the crystal may be unstable against one.", "The values with spin–orbit coupling rest on a further run, with no atom moved. All the others leave it out.", "The hull is built from a list of measured and predicted phases of these elements, in the same method. Most of those were relaxed by a learned potential and then loosely by DFT, which in a few left the potential's cell as it was.", "The formation energy is relative to hcp Mg, rhombohedral Sb and N₂ molecules.", "The relaxed crystal is itself among the listed phases, one from the Materials Project.", "The gap in r²SCAN is typically 20 to 30% too narrow, by our tests.", "With spin–orbit coupling a gap in r²SCAN is usually too narrow, so it needn't be nearer the real one than the gap without."], "structure": {"cell": {"a": 4.344}, "sites": [["Mg", "3c", 0, 0.5, 0.5], ["Sb", "1a", 0, 0, 0], ["N", "1b", 0.5, 0.5, 0.5]], "relaxed_in": "r²SCAN", "before_relaxation": {"source": "a calculated one from the Materials Project", "space_group": "Pm-3m", "cell": {"a": 4.345}, "sites": [["Mg", "3c", 0, 0.5, 0.5], ["Sb", "1a", 0, 0, 0], ["N", "1b", 0.5, 0.5, 0.5]]}}, "values": {"formation_energy_eV_per_atom": -0.757, "energy_above_hull_meV_per_atom": 0, "cohesive_energy_eV_per_atom": 3.25, "band_gap_eV": 1.22, "gap_is_direct": false, "least_direct_gap_eV": 1.35, "density_g_per_cm3": 4.23, "volume_Å3_per_atom": 16.39, "magnetic_order": "none", "formation_energy_with_spin_orbit_eV_per_atom": -0.756, "band_gap_with_spin_orbit_eV": 1.08, "least_direct_gap_with_spin_orbit_eV": 1.22, "dimensions_of_bonding": 3, "is_polar": false, "nearest_neighbours_Å": {"Mg–N": 2.17, "Mg–Sb": 3.07}, "neighbours": {"Mg": "2 N at 2.17 Å (180° apart), 8 Mg at 3.07 Å and 4 Sb at 3.07 Å", "Sb": "12 Mg at 3.07 Å [cuboctahedron]", "N": "6 Mg at 2.17 Å [NMg₆ octahedron]"}, "lowest_mixture_of_other_formulas": [{"formula": "Mg3N2", "space_group": "Ia-3", "share_of_atoms": 0.5, "formation_energy_eV_per_atom": -0.922, "structure_is_from": "the Materials Project"}, {"formula": "Mg3Sb2", "space_group": "Ia-3", "share_of_atoms": 0.5, "formation_energy_eV_per_atom": -0.517, "structure_is_from": "the Materials Project"}], "energy_above_that_mixture_meV_per_atom": -37}, "measured": ["Measured on Mg3SbN (Pm-3m): smallest direct gap 1.3 eV (film, 295 K, optical absorption onset)."], "notes_on_the_results": {"notes": ["The Mg₃Sb₂ in the mixture lies 21 meV per atom below its usual form, which is in space group P-3m1 (COD 1539534).", "Learned potentials relaxed some other structures of this formula and put them higher, and DFT didn't calculate them. The nearest is in space group P6_3/mmc, and is estimated to lie about 165 meV per atom higher.", "No moments survive from a start with parallel spins.", "The band gap is indirect, from Γ to M. The least direct gap lies at Γ."]}, "run_times": {"relaxation_and_ground_state": ["r²SCAN single point, 3 runs (5 atoms): from 4 s (5×5×5 k-mesh) to 5 s (500 k-points) on 4 vCPUs (AMD EPYC), summing to 14 s.", "r²SCAN relaxation (5 atoms, 108 k-points, 5 steps): 5 s on 4 vCPUs (AMD EPYC).", "r²SCAN single point with band energies, 2 runs (5 atoms, 108 k-points): 4 s (bands at 48 k-points) and 5 s (bands at 11 k-points) on 4 vCPUs (AMD EPYC).", "r²SCAN+SOC single point with band energies (5 atoms, 5×5×5 k-mesh, bands at 7 k-points): 6 s on 4 vCPUs (AMD EPYC).", "r²SCAN+SOC single point with band energies (5 atoms, 5×5×5 k-mesh, with a search for the band edges over many further k-points): 3 s on 16 vCPUs (AMD EPYC).", "Together these used 3.1 vCPU-minutes."]}}